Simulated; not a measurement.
{"material": "P-62m TaN(11-20) on P6₃/mmc C(0001)", "family": "joints between two conductors", "design": {"substrate": "C P6_3/mmc", "film": "TaN", "fit": 1}, "method": "One abrupt interface between two stoichiometric slabs in vacuum, at 0 K, with the film strained to the substrate. Indices are on the axes of each space group's standard setting. Each crystal was relaxed beforehand in r²SCAN+rVV10 in VASP. The learned potential PET-MAD ranked its faces and endings, and with D3 chose the arrangement, and but for magnetic metals and some other magnets set the film's thinning and inner displacements and each slab's far face, which DFT holds as they are. r²SCAN+rVV10 in our DFT code (PAW, 480 eV, dipole correction) relaxed up to 6 Å on each side of the interface, and the same atoms of each slab alone, for up to three pairs of endings. The values are those of the pair with the highest work of separation less the cost of its two cuts, which is the potential's less what the bare slabs gain in DFT. That pair's bare film is then compared, by its shape, with a table, made once beforehand, of the substrates that this library's calculations relaxed for the same cut of its face. Here the most like of them lies clearly above the lowest in a cell that tiles this one, of those with no more paired anions. So the film is also started from that lowest slab, strained to fit, and relaxed and run in the same way as the search's. It ends 0.37 J/m² lower, so the work of separation, the film's bare levels and the contact potential are that film's.", "check_against_measurements": {"summary": "The works were compared with published values for 30 pairs. The 6 pairs of solid elements, whose values rest on estimated surface energies, were 0.27 J/m² off (root mean square), but the 24 of a metal on a carbide, nitride or boride, mostly measured as liquid drops and then raised by 28% (the median by which the solid metals' calculated surface energies exceed their liquids' measured surface tensions), were 1.3 J/m² too high on average, and their differences hardly beat predicting none (1.15 against 1.26 J/m²). The work functions of 41 faces, nearly all of elements, were 0.31 eV off, and 0.11 eV too low on average. Works between other compounds, and the distance, are unchecked. About a fifth of the library was added after this comparison: most of its magnets, ordered alloys and semimetals, every crystal of over 24 atoms, and those with Pr, Nd or a noble gas.", "properties": {"work of separation": {"bar": "missed, with an error in a change of 1.18 J/m², against a bar of 0.45 and 1.44 for predicting no change", "least_change_taken_as_resolved": "1.45 J/m²"}, "contact potential": {"bar": "missed, with an error in a change of 0.41 eV, against a bar of 0.30 and 0.82 for predicting no change", "least_change_taken_as_resolved": "0.45 eV"}}}, "warnings": ["Nothing tests how far the two crystals would react in time, or whether this interface could be grown. Other faces, endings or oxygen contents can give very different values."], "caution": "Some of these results are doubtful; see the notes after them.", "substrate": {"formula": "C", "space_group": "P6_3/mmc", "lattice_lengths_A": [2.456, 2.456, 6.64], "face": "(0001)", "cells_in_the_ending": 1, "outer_planes_before_relaxing": "C₂, C₂ at 3.3 Å", "bare_work_function_eV": 4.29}, "film": {"formula": "TaN", "space_group": "P-62m", "lattice_lengths_A": [5.193, 5.193, 2.905], "face": "(11-20)", "cells_in_the_ending": 1, "outer_planes_before_relaxing": "N₂, N at 0.5 Å, Ta₃ at 1.0 Å, N₂ at 2.6 Å", "on_the_relaxed_bare_face": "each element's outermost atom lies at a depth of 0.0 Å for N and 0.6 Å for Ta", "note": "The lattice lengths are the unstrained crystal's, and the bare levels the strained film's.", "bare_work_function_eV": 5.16}, "fit": "3 cells of TaN(11-20) on 15 of C(0001), with [1-100] along [7-5-20], in 78.4 Å² and 210 atoms; the film is strained by +2.5% and −2.5% in the plane and +0.4% along its normal", "values": {"work_of_separation_J_per_m2": null, "shortest_distance_across_A": 3.13, "contact_potential_eV": 0.88}, "standard_errors": {"contact_potential_eV": 0.25}, "definitions": {"work_of_separation_J_per_m2": "The energy to part the interface into two relaxed slabs, with the film still strained.", "shortest_distance_across_A": "The shortest distance between an atom of the substrate and one of the film.", "contact_potential_eV": "The film's work function less the substrate's, on the bare faces that join.", "standard_errors": "Rough allowances for tied endings, a field in a slab, charge in r²SCAN's bands or a semimetal's gap on the k-mesh. They aren't statistical, and leave out the method's own error."}, "search": ["C ends, before relaxing and in one cell of its face, in C₂, C₂ at 3.3 Å", "TaN ends, before relaxing and in one cell of its face, in N₂, N at 0.5 Å, Ta₃ at 1.0 Å, N₂ at 2.6 Å"], "other_endings": [], "bonding": "shortest distance across 3.13 Å (N–C, the film's atom first); contacts within 1.17 times their covalent radii and 0.7 Å of both atoms' shortest: none", "structure": {"cell_A": [[-2.456, 8.508, 0.0], [-8.596, -2.127, 0.0], [0.0, 0.0, 38.4]], "symbols": "C C C C C C C C C C C C C C C C C C C C C C C C C C C C C C C C C C C C C C C C C C C C C C C C C C C C C C C C C C C C C C C C C C C C C C C C C C C C C C C C C C C C C C C C C C C C C C C C C C C C C C C C C C C C C C C C C C C C C C C C Ta Ta Ta N N N Ta Ta Ta N N N Ta Ta Ta N N N Ta Ta Ta N N N Ta Ta Ta N N N Ta Ta Ta N N N Ta Ta Ta N N N Ta Ta Ta N N N Ta Ta Ta N N N Ta Ta Ta N N N Ta Ta Ta N N N Ta Ta Ta N N N Ta Ta Ta N N N Ta Ta Ta N N N Ta Ta Ta N N N", "substrate_atoms": 120, "positions_from_the_learned_potential_A": [[-7.39, -0.0, 6.68], [-7.39, 1.41, 6.68], [-7.37, -0.0, 10.18], [-6.15, 0.71, 10.18], [-7.27, -0.04, 13.65], [-7.27, 1.37, 13.65], [-7.21, -0.09, 17.12], [-5.98, 0.62, 17.11], [-8.62, 2.12, 6.68], [-8.62, 3.54, 6.68], [-8.6, 2.12, 10.18], [-7.37, 2.83, 10.18], [-8.5, 2.08, 13.66], [-8.5, 3.5, 13.64], [-8.43, 2.04, 17.11], [-7.21, 2.75, 17.12], [-9.84, 4.25, 6.68], [-9.84, 5.67, 6.68], [-9.83, 4.25, 10.18], [-8.6, 4.96, 10.18], [-9.73, 4.21, 13.65], [-9.73, 5.63, 13.65], [-9.67, 4.16, 17.14], [-8.44, 4.87, 17.13], [-4.93, -0.0, 6.68], [-4.93, 1.41, 6.68], [-4.92, -0.0, 10.18], [-3.69, 0.71, 10.18], [-4.82, -0.05, 13.65], [-4.82, 1.37, 13.65], [-4.75, -0.09, 17.1], [-3.52, 0.62, 17.11], [-6.16, 2.12, 6.68], [-6.16, 3.54, 6.68], [-6.15, 2.12, 10.18], [-4.92, 2.83, 10.18], [-6.04, 2.08, 13.65], [-6.04, 3.5, 13.65], [-5.98, 2.04, 17.11], [-4.75, 2.75, 17.11], [-7.39, 4.25, 6.68], [-7.39, 5.67, 6.68], [-7.37, 4.25, 10.18], [-6.15, 4.96, 10.18], [-7.27, 4.21, 13.65], [-7.27, 5.63, 13.65], [-7.21, 4.16, 17.14], [-5.98, 4.88, 17.14], [-8.62, 6.38, 6.68], [-6.16, -0.71, 6.68], [-8.6, 6.38, 10.18], [-7.37, 7.09, 10.18], [-8.5, 6.34, 13.66], [-6.05, -0.75, 13.65], [-8.44, 6.29, 17.13], [-7.21, 7.01, 17.13], [-2.48, -0.0, 6.68], [-2.48, 1.41, 6.68], [-2.46, -0.0, 10.18], [-1.23, 0.71, 10.18], [-2.36, -0.05, 13.65], [-2.36, 1.37, 13.65], [-2.3, -0.08, 17.1], [-1.07, 0.62, 17.11], [-3.7, 2.12, 6.68], [-3.7, 3.54, 6.68], [-3.69, 2.12, 10.18], [-2.46, 2.83, 10.18], [-3.59, 2.08, 13.65], [-3.59, 3.5, 13.66], [-3.53, 2.04, 17.11], [-2.3, 2.75, 17.12], [-4.93, 4.25, 6.68], [-4.93, 5.67, 6.68], [-4.92, 4.25, 10.18], [-3.69, 4.96, 10.18], [-4.82, 4.21, 13.65], [-4.82, 5.63, 13.65], [-4.76, 4.17, 17.13], [-3.53, 4.88, 17.14], [-6.16, 6.38, 6.68], [-3.7, -0.71, 6.68], [-6.15, 6.38, 10.18], [-4.92, 7.09, 10.18], [-6.04, 6.33, 13.66], [-3.59, -0.76, 13.65], [-5.98, 6.3, 17.14], [-4.75, 7.01, 17.14], [-0.02, -0.0, 6.68], [-8.62, -0.71, 6.68], [-2.46, 8.51, 10.18], [-7.37, -1.42, 10.18], [-10.96, 6.34, 13.65], [-8.5, -0.76, 13.65], [-10.89, 6.29, 17.12], [-7.21, -1.5, 17.12], [-1.25, 2.12, 6.68], [-1.25, 3.54, 6.68], [-1.23, 2.12, 10.18], [-8.6, 0.71, 10.18], [-1.13, 2.08, 13.65], [-1.13, 3.5, 13.65], [-1.07, 2.04, 17.12], [-8.43, 0.62, 17.12], [-2.48, 4.25, 6.68], [-2.48, 5.67, 6.68], [-2.46, 4.25, 10.18], [-9.83, 2.83, 10.18], [-2.36, 4.21, 13.66], [-2.36, 5.62, 13.65], [-2.3, 4.17, 17.13], [-9.66, 2.75, 17.12], [-3.7, 6.38, 6.68], [-3.7, 7.79, 6.68], [-3.69, 6.38, 10.18], [-2.46, 7.09, 10.18], [-3.59, 6.33, 13.65], [-3.59, 7.75, 13.65], [-3.53, 6.29, 17.15], [-2.3, 7.0, 17.13], [-3.26, 1.46, 31.72], [-3.46, 7.51, 31.36], [-2.65, 4.63, 31.35], [-4.48, 5.72, 31.46], [-2.8, -0.04, 30.5], [-3.71, 2.96, 30.5], [-4.48, 5.71, 29.08], [-2.23, 3.23, 28.9], [-1.42, 0.4, 28.9], [-3.26, 1.46, 28.34], [-4.01, 4.1, 27.95], [-4.96, 7.32, 27.95], [-3.26, 1.46, 26.35], [-3.46, 7.49, 26.34], [-2.64, 4.64, 26.34], [-4.48, 5.71, 25.78], [-2.77, -0.21, 25.3], [-3.74, 3.13, 25.3], [-4.48, 5.7, 23.74], [-2.23, 3.23, 23.73], [-1.41, 0.38, 23.73], [-3.25, 1.45, 23.13], [-3.99, 4.04, 22.71], [-4.98, 7.36, 22.71], [-3.25, 1.46, 21.08], [-3.48, 7.53, 21.06], [-2.62, 4.59, 21.05], [-4.48, 5.7, 20.6], [-2.74, -0.21, 20.19], [-3.76, 3.11, 20.19], [-8.99, 0.04, 31.72], [-9.19, 6.09, 31.36], [-8.38, 3.22, 31.35], [-10.21, 4.3, 31.46], [-8.54, -1.46, 30.5], [-9.44, 1.54, 30.5], [-10.22, 4.29, 29.08], [-7.96, 1.81, 28.9], [-7.15, -1.02, 28.9], [-8.99, 0.04, 28.34], [-9.74, 2.68, 27.95], [-10.69, 5.9, 27.95], [-8.99, 0.04, 26.35], [-9.19, 6.07, 26.34], [-8.37, 3.22, 26.34], [-10.21, 4.29, 25.78], [-8.5, -1.63, 25.3], [-9.47, 1.71, 25.3], [-10.21, 4.29, 23.74], [-7.96, 1.81, 23.73], [-7.14, -1.04, 23.73], [-8.98, 0.03, 23.13], [-9.72, 2.63, 22.71], [-10.71, 5.95, 22.71], [-8.98, 0.04, 21.08], [-9.21, 6.11, 21.05], [-8.35, 3.18, 21.06], [-10.21, 4.29, 20.6], [-8.48, -1.63, 20.19], [-9.49, 1.7, 20.19], [-6.12, 0.75, 31.72], [-6.32, 6.8, 31.36], [-5.52, 3.93, 31.35], [-7.35, 5.01, 31.46], [-5.67, -0.75, 30.5], [-6.57, 2.25, 30.5], [-7.35, 5.0, 29.08], [-5.09, 2.52, 28.9], [-4.28, -0.31, 28.9], [-6.12, 0.75, 28.34], [-6.88, 3.39, 27.95], [-7.82, 6.61, 27.95], [-6.12, 0.75, 26.35], [-6.32, 6.78, 26.34], [-5.51, 3.93, 26.34], [-7.35, 5.0, 25.78], [-5.64, -0.92, 25.3], [-6.6, 2.42, 25.3], [-7.35, 5.0, 23.74], [-5.1, 2.52, 23.72], [-4.28, -0.33, 23.73], [-6.12, 0.74, 23.13], [-6.85, 3.34, 22.71], [-7.84, 6.66, 22.71], [-6.11, 0.75, 21.08], [-6.34, 6.82, 21.05], [-5.48, 3.88, 21.05], [-7.35, 5.0, 20.6], [-5.61, -0.92, 20.19], [-6.63, 2.4, 20.19]], "relaxed_positions_A": [[-7.39, -0.0, 6.68], [-7.39, 1.41, 6.68], [-7.37, -0.0, 10.18], [-6.15, 0.71, 10.18], [-7.29, -0.01, 13.57], [-7.29, 1.41, 13.57], [-7.25, -0.04, 16.95], [-6.02, 0.67, 16.94], [-8.62, 2.12, 6.68], [-8.62, 3.54, 6.68], [-8.6, 2.12, 10.18], [-7.37, 2.83, 10.18], [-8.51, 2.12, 13.58], [-8.52, 3.54, 13.58], [-8.47, 2.09, 16.94], [-7.25, 2.8, 16.94], [-9.84, 4.25, 6.68], [-9.84, 5.67, 6.68], [-9.83, 4.25, 10.18], [-8.6, 4.96, 10.18], [-9.75, 4.25, 13.58], [-9.75, 5.67, 13.58], [-9.7, 4.22, 16.95], [-8.48, 4.93, 16.96], [-4.93, -0.0, 6.68], [-4.93, 1.41, 6.68], [-4.92, -0.0, 10.18], [-3.69, 0.71, 10.18], [-4.83, -0.01, 13.57], [-4.83, 1.41, 13.57], [-4.79, -0.04, 16.94], [-3.56, 0.67, 16.93], [-6.16, 2.12, 6.68], [-6.16, 3.54, 6.68], [-6.15, 2.12, 10.18], [-4.92, 2.83, 10.18], [-6.06, 2.12, 13.57], [-6.06, 3.54, 13.58], [-6.02, 2.09, 16.93], [-4.8, 2.8, 16.94], [-7.39, 4.25, 6.68], [-7.39, 5.67, 6.68], [-7.37, 4.25, 10.18], [-6.15, 4.96, 10.18], [-7.29, 4.25, 13.58], [-7.29, 5.66, 13.58], [-7.25, 4.21, 16.95], [-6.02, 4.92, 16.96], [-8.62, 6.38, 6.68], [-6.16, -0.71, 6.68], [-8.6, 6.38, 10.18], [-7.37, 7.09, 10.18], [-8.52, 6.37, 13.58], [-6.06, -0.72, 13.57], [-8.48, 6.34, 16.95], [-7.25, 7.05, 16.95], [-2.48, -0.0, 6.68], [-2.48, 1.41, 6.68], [-2.46, -0.0, 10.18], [-1.23, 0.71, 10.18], [-2.38, -0.0, 13.57], [-2.38, 1.41, 13.57], [-2.33, -0.04, 16.93], [-1.11, 0.67, 16.93], [-3.7, 2.12, 6.68], [-3.7, 3.54, 6.68], [-3.69, 2.12, 10.18], [-2.46, 2.83, 10.18], [-3.6, 2.12, 13.57], [-3.61, 3.54, 13.58], [-3.56, 2.09, 16.93], [-2.34, 2.8, 16.95], [-4.93, 4.25, 6.68], [-4.93, 5.67, 6.68], [-4.92, 4.25, 10.18], [-3.69, 4.96, 10.18], [-4.84, 4.25, 13.58], [-4.83, 5.66, 13.58], [-4.79, 4.21, 16.96], [-3.56, 4.92, 16.96], [-6.16, 6.38, 6.68], [-3.7, -0.71, 6.68], [-6.15, 6.38, 10.18], [-4.92, 7.09, 10.18], [-6.06, 6.37, 13.58], [-3.6, -0.72, 13.58], [-6.02, 6.34, 16.96], [-4.79, 7.05, 16.95], [-0.02, -0.0, 6.68], [-8.62, -0.71, 6.68], [-2.46, 8.51, 10.18], [-7.37, -1.42, 10.18], [-10.98, 6.38, 13.57], [-8.52, -0.71, 13.57], [-10.93, 6.34, 16.93], [-7.25, -1.46, 16.94], [-1.25, 2.12, 6.68], [-1.25, 3.54, 6.68], [-1.23, 2.12, 10.18], [-8.6, 0.71, 10.18], [-1.15, 2.12, 13.57], [-1.15, 3.54, 13.58], [-1.11, 2.09, 16.94], [-8.48, 0.67, 16.95], [-2.48, 4.25, 6.68], [-2.48, 5.67, 6.68], [-2.46, 4.25, 10.18], [-9.83, 2.83, 10.18], [-2.38, 4.25, 13.58], [-2.38, 5.66, 13.58], [-2.33, 4.21, 16.96], [-9.7, 2.8, 16.95], [-3.7, 6.38, 6.68], [-3.7, 7.79, 6.68], [-3.69, 6.38, 10.18], [-2.46, 7.09, 10.18], [-3.61, 6.37, 13.58], [-3.6, 7.79, 13.58], [-3.56, 6.34, 16.96], [-2.34, 7.05, 16.95], [-3.28, 1.48, 31.54], [-3.48, 7.53, 31.18], [-2.68, 4.65, 31.17], [-4.51, 5.74, 31.28], [-2.83, -0.02, 30.32], [-3.73, 2.98, 30.32], [-4.51, 5.73, 28.9], [-2.25, 3.25, 28.72], [-1.44, 0.42, 28.72], [-3.28, 1.48, 28.16], [-4.04, 4.12, 27.77], [-4.98, 7.34, 27.77], [-3.28, 1.48, 26.17], [-3.48, 7.51, 26.16], [-2.67, 4.66, 26.16], [-4.51, 5.73, 25.6], [-2.8, -0.19, 25.12], [-3.76, 3.15, 25.12], [-4.51, 5.73, 23.55], [-2.26, 3.26, 23.55], [-1.44, 0.4, 23.55], [-3.28, 1.48, 23.01], [-4.01, 4.06, 22.54], [-5.01, 7.4, 22.54], [-3.27, 1.46, 20.96], [-3.5, 7.53, 20.88], [-2.64, 4.62, 20.89], [-4.51, 5.72, 20.41], [-2.78, -0.17, 20.02], [-3.77, 3.1, 20.04], [-9.01, 0.06, 31.54], [-9.21, 6.11, 31.18], [-8.41, 3.24, 31.17], [-10.24, 4.32, 31.28], [-8.56, -1.44, 30.32], [-9.46, 1.57, 30.32], [-10.24, 4.31, 28.9], [-7.98, 1.83, 28.72], [-7.17, -1.0, 28.72], [-9.01, 0.06, 28.16], [-9.77, 2.7, 27.77], [-10.71, 5.92, 27.77], [-9.01, 0.06, 26.17], [-9.21, 6.09, 26.16], [-8.4, 3.24, 26.16], [-10.24, 4.31, 25.6], [-8.53, -1.61, 25.12], [-9.49, 1.73, 25.12], [-10.24, 4.31, 23.55], [-7.99, 1.84, 23.55], [-7.17, -1.02, 23.55], [-9.01, 0.06, 23.01], [-9.74, 2.64, 22.54], [-10.74, 5.98, 22.54], [-9.01, 0.04, 20.96], [-9.24, 6.12, 20.88], [-8.37, 3.2, 20.89], [-10.24, 4.3, 20.41], [-8.51, -1.59, 20.02], [-9.51, 1.68, 20.04], [-6.15, 0.77, 31.54], [-6.34, 6.82, 31.18], [-5.54, 3.95, 31.17], [-7.37, 5.03, 31.28], [-5.69, -0.73, 30.32], [-6.6, 2.27, 30.32], [-7.37, 5.02, 28.9], [-5.12, 2.54, 28.72], [-4.3, -0.29, 28.72], [-6.15, 0.77, 28.16], [-6.9, 3.41, 27.77], [-7.84, 6.63, 27.77], [-6.14, 0.77, 26.17], [-6.35, 6.8, 26.16], [-5.53, 3.95, 26.16], [-7.37, 5.02, 25.6], [-5.66, -0.9, 25.12], [-6.63, 2.44, 25.12], [-7.37, 5.02, 23.55], [-5.12, 2.55, 23.55], [-4.3, -0.31, 23.55], [-6.15, 0.77, 23.01], [-6.87, 3.35, 22.54], [-7.87, 6.69, 22.54], [-6.14, 0.75, 20.96], [-6.37, 6.83, 20.88], [-5.51, 3.91, 20.89], [-7.37, 5.01, 20.41], [-5.65, -0.88, 20.03], [-6.64, 2.39, 20.04]], "largest_force_eV_per_A": 0.183}, "notes_on_the_results": {"warnings": ["C has few states at its Fermi level, which its faces, strain or doping can therefore move, and it's calculated without spin–orbit coupling. On this k-mesh its slab shows a gap of 0.49 eV, within which that level is unsure, and the standard errors allow half of it.", "Alone, the slab of TaN has rearranged, moving an atom of Ta by 1.5 Å. Its bare levels are that slab's, and the work is measured against it.", "The joined cell is the search's own, and wasn't started again from the lower bare film, so it may not be the lowest. A lower one would have a higher work, and could have another line-up and dipole.", "The comparison with measurements had each search's own bare slabs and joined cell, so it doesn't test a work that is found this way."], "why_null": "Values of work_of_separation_J_per_m2 that aren't known to be sound are left out."}, "run_times": ["structure search with the learned potential PET-MAD and D3 (210 atoms): 931 s on 16 vCPUs (AMD EPYC).", "r²SCAN+rVV10 relaxation of a slab in our DFT code, 3 runs (90 to 210 atoms): 86 to 655 s each on 16 vCPUs (AMD EPYC, Intel Xeon).", "r²SCAN+rVV10 single point of a slab in our DFT code (210 atoms): 370 s on 60 vCPUs (AMD EPYC).", "r²SCAN+rVV10 single point of a slab in our DFT code, 2 runs (90 to 120 atoms): 125 to 155 s each on 16 vCPUs (Intel Xeon).", "r²SCAN+rVV10 relaxation of the film that starts from the table's slab in our DFT code (90 atoms): 96 s on 16 vCPUs (Intel Xeon).", "r²SCAN+rVV10 single point of the film that starts from the table's slab in our DFT code (90 atoms): 153 s on 16 vCPUs (Intel Xeon)."]}